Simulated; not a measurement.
{"formula": "AmZr2F12", "space_group": "C2/m", "property": "magnetic ground state among collinear orders", "method": {"name": "r²SCAN", "program": "dft", "known_error": "On compounds of Ce, Yb and the actinides in our tests, it told rightly whether a magnet has a net moment or is an antiferromagnet in 29 of 41, and gave moments to 30 of 43 that have no magnetic order."}, "notes": ["The moments are spins alone, and a site's is that within a sphere whose radius is about 0.4 of its atom's shortest bond.", "The values with spin–orbit coupling rest on a further run, with no atom moved and the spins started along c. All the others leave it out.", "Nearly all the compounds of Am from which the hull is built are copies of like elements' compounds, so a missing competing phase is likelier than usual.", "A partly filled 5f shell has several states in r²SCAN, and a calculation can end in one that is up to 0.1 eV per atom above the lowest, with another gap and another ranking of the magnetic orders. In our tests against measurement, r²SCAN bound trivalent americium too weakly, by about 0.8 eV for each Am atom, and tetravalent by 0.4. So it can make americium divalent where it really isn't.", "The moments on americium are the spins alone, without the orbital moment, which opposes the spin and is usually as large or larger. The real moments on americium, and their order, may be quite different, or they may vanish.", "r²SCAN puts the filled 5f levels of americium too high and the empty ones too low, so the real gap may be much wider than r²SCAN's, as it was by 1.5 to 2 eV in our tests of three dioxides.", "With spin–orbit coupling a gap in r²SCAN is usually too narrow, so it needn't be nearer the real one than the gap without."], "caution": "Some of these results are doubtful; see the notes after them.", "values": {"magnetic_order": "ferromagnetic", "kind_of_order_is_decided_in_this_method": false, "net_moment_μB_per_formula_unit": 5.0, "magnetisation_T": 0.3, "site_moments_μB": {"Am": 4.57}, "with_spin_orbit": {"sizes_of_spin_moments_μB": {"Am": 4.35}, "net_spin_moment_μB_per_formula_unit": 4.8}, "without_it_on_the_same_k_points": {"sizes_of_spin_moments_μB": {"Am": 4.57}, "net_spin_moment_μB_per_formula_unit": 5.0}, "list_of_orders_from_another_structure_or_filling": [{"order": "spins opposed in all of the Am–Am pairs at 4.58 Å and none at 5.70 Å", "energy_meV_per_magnetic_atom": -14.3}, {"order": "spins opposed in none of the Am–Am pairs at 4.58 Å and all at 5.70 Å", "energy_meV_per_magnetic_atom": -13.8}, {"order": "spins opposed in all of the Am–Am pairs at 4.58 Å, all at 5.70 Å and none at 6.27 Å", "energy_meV_per_magnetic_atom": -2.4}, {"order": "spins opposed in all of the Am–Am pairs at 4.58 Å, all at 5.70 Å and all at 6.27 Å", "energy_meV_per_magnetic_atom": -2.4}, {"order": "parallel spins", "energy_meV_per_magnetic_atom": 0}]}, "structure": {"cell": {"a": 12.479, "b": 10.28, "c": 7.844, "beta": 128.6}, "sites": [["Am", "4g", 0, 0.2222, 0], ["Zr", "4i", 0.1893, 0, 0.5674], ["Zr", "4i", 0.3511, 0, 0.2229], ["F", "2a", 0, 0, 0], ["F", "2c", 0, 0, 0.5], ["F", "4h", 0, 0.3844, 0.5], ["F", "4i", 0.2252, 0, 0.862], ["F", "4i", 0.2908, 0, 0.4323], ["F", "8j", 0.0614, 0.3706, 0.8654], ["F", "8j", 0.0752, 0.1397, 0.326], ["F", "8j", 0.1844, 0.3451, 0.2797], ["F", "8j", 0.2095, 0.1455, 0.1092]], "relaxed_in": "r²SCAN", "starting_structure": "a guess, made by putting other elements into another crystal's structure, with its cell estimated from like compounds, by learned potentials and a fit to DFT's volumes"}, "ground_state": {"method": "r²SCAN", "program": "dft", "energy_above_hull_meV_per_atom": 12}, "notes_on_the_results": {"notes": ["By their coarse meshes of k-points, the list's energies can be several meV off.", "The runs in the list of orders had another structure, spin state or filling of the orbitals than the ground state, so their energies don't measure the coupling of its spins.", "The magnetic order is undecided, since the lowest states are too close to rank with confidence. One of them has opposed spins and no net moment, and the values are for another. The pairs that F bridges at over 140° are Am–F–Am at 4.57 Å (180°).", "This is the lowest state found from ten collinear starts. The list's distances and energies, per Am, are from rougher runs with fewer k-points, on the structure to which parallel spins first relaxed. With the two compared states relaxed and with the full k-points, the best other state (spins opposed in none of the pairs at 4.58 Å and all at 5.70 Å) lies 0.5 meV per Am higher. The list leaves out further states, from +0.4 up.", "Parallel spins gain 27 meV per Am by a distortion that changes the crystal's symmetry, to which an opposed order led, and the comparison allows for that. Much of that gain may come from another filling of the f orbitals, and not from the atoms' moves.", "A distortion to a lower symmetry shifts atoms by up to 0.07 Å, which is averaged out in the structure that is given. Before that averaging, Am has 9 F at 2.22 to 2.36 Å."]}}